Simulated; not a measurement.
{"film": "amorphous In–Ga–Zn oxide (In:Ga:Zn = 2:1:1)", "defect": "one added H", "method": "Plane-wave PAW DFT in VASP 6.6.1, with the potentials In_d, Ga_d_GW, Zn, O and H, at 450 eV, in a periodic amorphous cell of about 72 metal atoms, made self-consistent at the one k-point (¼, ¼, ¼). Each run begins with a rough one in PBEsol, which in a charged cell gives a BRMIX warning, as it starts from neutral atoms. Every run is a single point at a structure that r²SCAN relaxed in our DFT code, in a cell that a learned potential had quenched. A defect's structure is a minimum from a search about one site. It needn't be the lowest there, nor its charge the stable one. The cell has one defect for about 100 O, and a uniform background cancels any charge. Its O are matched to the perfect film's by the least movement, which also names any vacant site, and a distance from the defect is from the nearest of that site and its H. r²SCAN and LAK are meta-GGAs, and HSE06 is a screened hybrid. A shift is a core electron's binding energy, as XPS sees it, less its element's mean in the perfect cell. An initial-state shift has no hole, and is that of the depth of r²SCAN's 1s level, for the metals too. A shift with the hole comes from the cost in total energy of taking an electron from one atom's O 1s, In 3d, Ga 2p or Zn 2p shell and out of the cell, while the valence electrons relax, without spin, and the atoms and the other core electrons are held. That cost less the 1s level's depth is set against its mean over eight O, or two atoms of that metal, drawn at random from the perfect cell, and the difference is added to the initial-state shift. A defect's cell is aligned with the perfect one on the levels of the half of the atoms that lie furthest from the defect. The atoms described are any hydroxyl's O, the nearest metal to any H on metal and, where electrons are trapped, the nearby metal or pair of metals whose spheres gain most s electrons in r²SCAN. Beside an H, those must also match the metals that hold the electrons in our DFT code. If that leaves no O or no metal, the most changed one is added, which is that within 4 Å whose 1s level the defect moves most, up or down. In, Ga and Zn count as bonded to O within 2.65, 2.35 and 2.5 Å, and to H within 2.45, 2.2 and 2.25, and H to O within 1.3.", "film's_making": "The film is modelled by 8 cubic, periodic and stoichiometric cells of 171 atoms, with no surface and no hydrogen of their own. A learned potential cooled each from a melt, at 10 K/ps from 1,900 to 700 K, at no pressure. r²SCAN relaxed the cells to zero pressure, though a cube keeps a shear stress of about 1 GPa, and aged them: it put a vacancy (neutral, and +2) or a proton at each O, or a hydride beside each metal atom, relaxed, undid that and relaxed again, and kept any form that was over 0.04 eV lower with no O–O or metal–metal bond. A wider search can still find lower ones. A sputtered or ALD film isn't made so, and its structure may differ.", "known_errors": "An initial-state shift can have the wrong sign beside a defect: in our first 450 or so defects, r²SCAN's hole added 0.4 to 1.0 eV at a hydroxyl, and took 0.3 to 1.0 eV from a metal with trapped electrons, 0.2 ± 0.1 from a hydride's metal and 0.1 ± 0.2 from an O beside a vacancy. Beside a charged defect that was alone, with no free carriers, the shifts would be roughly 0.2 eV higher for each positive charge and lower for each negative one, which can be 100% of them, and that isn't added. The few drawn atoms leave the zero of the shifts with a hole unsure by about 0.04 eV, or 8% of a shift of 0.5 eV. In five defects' cells, a cutoff of 600 eV or four k-points moved r²SCAN's shifts by at most 0.01 eV, or 2% of their mean size. Between gases, such shifts were within about 5% of those of PySCF with all electrons, though each metal had only two or three gases. No larger cell was tried, and no second code has repeated a film.", "lab_check": "Against hydroxyls' measured O 1s shifts in eight crystalline hydroxides and oxyhydroxides, r²SCAN's were 14% (0.16 eV) off on average, mostly too small, which passes our bar of 25%. LAK's and HSE06's were 12% off. In amorphous InGaZnO₄, ZnGa₂O₄ and ZnAl₂O₄, seven separations of O 1s from a metal's line, less the same in that metal's own oxide, were 92% (0.23 eV) off in r²SCAN, which misses that bar, though the sources themselves scatter by 0.1 to 0.3 eV. The shifts of metal–metal bonds in GaSe and InSe had the right sign and were 33% too small, but are too few for a test. No shift at a vacancy or a hydride was checked.", "series": "XPS shifts: added H atoms in amorphous In–Ga–Zn oxide (In:Ga:Zn = 2:1:1)", "cell": {"name": "cell 1, site 74", "atoms_with_no_defect": "In36 Ga18 Zn18 O99", "side_Å": 13.07, "film's_density_g/cm³": 6.1}, "charge": "−1", "hydrogen_is": "H on metal", "atoms_within_4_Å_of_the_defect_or_described_below,_by_their_numbers_in_this_cell,_xyz_in_Å": "H 171: 0.00 0.00 0.00; Ga 51: 0.64 0.10 -1.66; In 4: -0.70 -1.88 0.30; O 110: 0.98 -1.80 -1.24; Zn 70: -2.29 0.54 -0.94; O 103: -0.92 1.07 -2.18; O 154: -2.30 1.25 0.86; O 122: 0.12 2.79 0.02; O 151: -2.15 -1.49 -1.22; O 135: 2.04 1.36 -1.59; O 169: 1.84 1.08 2.02; O 78: -1.69 -1.38 2.12; In 35: 2.08 2.28 0.35; Ga 49: -1.20 2.63 1.29; O 74: 0.96 -2.65 1.59; In 14: 2.42 -2.68 0.01; O 161: 0.79 -0.43 -3.55; O 75: 3.51 -1.05 0.77; O 125: -0.66 2.23 2.98; In 10: -1.63 0.33 3.42; Ga 38: 3.18 -0.09 2.32", "about_this_form": ["This form came from a search for H on metal, which usually isn't the lowest at this charge: in r²SCAN a hydroxyl beside a metal–metal bond is often lower."], "atoms": [{"line": "O 1s of atom 161", "is": "the most changed O within 4 Å", "neighbours_(and_how_many_O_each_metal_has)": "Ga at 1.98 Å (4 O), In at 2.12 Å (5 O), Zn at 2.15 Å (5 O), In at 2.19 Å (6 O)", "from_the_defect_Å": 3.67, "in_the_perfect_film": "Ga at 1.91 Å (4 O), Zn at 2.07 Å (5 O), In at 2.19 Å (5 O), In at 2.24 Å (6 O)", "moved_from_there_Å": 0.1, "initial-state_shift_in_r²SCAN_eV": 0.02, "of_which_the_change_from_the_perfect_film_eV": -0.48, "shift_with_the_hole_eV": {"r²SCAN": 0.0, "LAK": -0.01, "HSE06": -0.01}}, {"line": "Ga 2p of atom 51", "is": "the nearest metal to an H on metal", "neighbours": "O at 1.88, 1.92, 1.97 and 1.98 Å; H at 1.78 Å; nearest metal Zn at 3.04 Å", "from_the_defect_Å": 1.78, "in_the_perfect_film": "O at 1.80, 1.85, 1.87 and 1.91 Å; nearest metal In at 2.97 Å", "moved_from_there_Å": 0.2, "initial-state_shift_in_r²SCAN_eV": 0.18, "of_which_the_change_from_the_perfect_film_eV": 0.08, "shift_with_the_hole_eV": {"r²SCAN": 0.02, "LAK": 0.0, "HSE06": 0.02}}], "other_atoms_within_4_Å": {"columns": "the atom (and its neighbours), its distance from the defect in Å, its initial-state shift in r²SCAN, and the change in that from the perfect film, in eV", "rows": ["In 4 (5 O and 1 H, was 5 O) 2.03 0.28 0.14", "O 110 (In2GaZn, was In2Ga) 2.40 0.13 0.13", "Zn 70 (4 O) 2.53 0.14 -0.09", "O 103 (InGaZn) 2.59 -0.25 -0.31", "O 154 (InGaZn) 2.76 -0.30 -0.13", "O 122 (In2Ga) 2.79 0.02 -0.08", "O 151 (In2GaZn) 2.89 -0.13 -0.02", "O 135 (In2GaZn) 2.92 0.17 -0.14", "O 169 (InGaZn) 2.93 -0.22 -0.03", "O 78 (In3) 3.04 -0.24 -0.07", "In 35 (5 O) 3.10 -0.37 -0.06", "Ga 49 (4 O) 3.17 -0.08 -0.04", "O 74 (In2Zn2) 3.24 0.41 0.30", "In 14 (5 O, was 6 O) 3.61 0.14 0.23", "O 75 (In2Ga) 3.74 0.01 0.25", "O 125 (InGaZn) 3.79 -0.28 0.01", "In 10 (5 O) 3.80 -0.17 0.03", "Ga 38 (4 O) 3.94 -0.24 0.07"]}, "initial-state_shifts_in_r²SCAN_of_the_cell's_99_O": {"mean_change_from_the_perfect_film_of_the_12_within_4_Å_eV": -0.05, "greatest_eV": {"here": 1.08, "at_the_same_sites_in_the_perfect_film": 1.03}, "number_over_+0.8_eV": {"here": 1, "at_the_same_sites_in_the_perfect_film": 1}}, "rough_addition_to_the_shifts_beside_the_defect_if_it_were_alone,_with_no_background_or_free_carriers,_as_a_point_charge_in_the_film's_calculated_static_permittivity_eV": -0.18, "mean_seconds_for_one_hole_on_16_vCPUs,_with_the_last_two_starting_from_r²SCAN's_orbitals": {"the start in PBEsol": 246, "r²SCAN": 353, "LAK": 448, "HSE06": 2532}, "run_times": ["r²SCAN ground state, with core levels and field gradients, in VASP, 2 runs (171 to 172 atoms): 652 to 657 s each on 16 vCPUs (AMD EPYC).", "single points with a core hole in r²SCAN, then LAK, then HSE06, in VASP, 2 runs (172 atoms): 2,416 to 4,744 s each on 16 vCPUs (AMD EPYC, Intel Xeon).", "LAK ground state, with core levels and field gradients, in VASP (172 atoms): 669 s on 16 vCPUs (AMD EPYC).", "HSE06 ground state, with core levels and field gradients, in VASP (172 atoms): 4,181 s on 16 vCPUs (AMD EPYC)."]}